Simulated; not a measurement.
{"fragment": "SiH3N(CH3)2", "formula": "SiC2H9N", "covered_by": "Si*, 21 in the cell, or 13.7 a nm²", "face": "NbSi₂(10-12)", "about": "Part of a network of reactions for the thermal atomic layer deposition of NbSi2 on itself. The slab was cut from the crystal at rev-vdW-DF2's lattice (a = 4.810, c = 6.607 Å), and is 7.6 Å thick, with its lowest 52% of atoms held and Si outermost. In rev-vdW-DF2 it had the lowest surface energy, by only 1 to 3%, of 24 endings of 6 low-index faces that aren't polar, each in its smallest cell, at chemical potentials midway between those of the film's equilibria with its two neighbouring solids. In rev-vdW-DF2's tests of this slab with Cl, CO and an adatom, a finer k-mesh than the energies' moved an energy of adsorption by up to 0.006 eV (0.5%), a wider cell (where the site was the same) by 0.01 eV (1.0%), and more held layers by 0.03 eV (2.5%), where the percentages are of those energies' mean size.", "method": "Plane-wave PAW DFT in our DFT code. rev-vdW-DF2 made the structures and vibrations, from starts that learned potentials proposed, and r²SCAN+rVV10, optB88-vdW and RPBE are single points on those structures. optB88-vdW is close kin to rev-vdW-DF2, so their agreement shows little. RPBE has no dispersion, so it binds large fragments too weakly, to the slab and to each other. A star marks what is adsorbed. Energies are electronic, with no zero-point energy unless they say so. PET-MAD ran with D3 dispersion. The slab is Nb27Si60, with its lowest 45 atoms held, in a cell of 1.53 nm² by 27.5 Å, with a dipole correction. Its k-mesh is 2×2 shifted for structures and 3×3 shifted for energies, which are extrapolated from a Gaussian smearing of 0.2 eV. Each energy had a search for lower electronic states. rev-vdW-DF2's also tested for a magnet, and the other methods have spin only where it found one. In a bond or a structure the slab's atoms are marked (s) and the layer's (l), and z is from the slab's highest atom under the layer alone. Atoms count as bonded within 1.22 times the sum of their covalent radii plus 0.1 Å, and hollows of different stacking aren't told apart. Wavenumbers are with the slab held still, so by the reduced mass the stretch of a bond to one of its atoms is too low, by up to about half where that atom is much the lighter. The layer is held still too, so the stretch of a heavy atom's bond to one of its light atoms can be several times too low. The layer serves as the surface. Its atoms stay near their places in the lowest arrangement found in which all touch the slab, and none of the slab's moves by over about 1.8 Å. Each energy is taken against that layer alone. Whatever the equation names is added to the whole layer. Whether such a layer would form, or last at a process's temperature, isn't tested here.", "the_layer_alone_in_rev-vdW-DF2": {"copies_by_their_bonds": {"Si to 1 Nb and 1 Si": 9, "Si to 1 Si": 4, "Si to 2 Nb and 2 Si": 2, "Si to 1 Nb and 3 Si": 2, "Si to 1 Nb and 2 Si": 2, "Si to 2 Nb and 1 Si": 1, "Si to 2 Si": 1}, "contacts_of_bonding_length_between_copies": {"Si–Si": 29}}, "known_errors": ["Against 9 binding energies of H, O and small molecules on Ru, Rh and Ir, derived from measurements, the mean absolute error was 0.33 eV (29% of the mean size) in rev-vdW-DF2, 0.49 (43%) in r²SCAN+rVV10, 0.33 (29%) in optB88-vdW and 0.29 (25%) in RPBE. In rev-vdW-DF2, all of them were too strong. RPBE's error is mostly that of NH₃ and two alkanes, which it binds too weakly or not at all. In rev-vdW-DF2, 7 differences between them of over 0.2 eV (0.61 on average) were 25% off, and 100% had the right sign. So rev-vdW-DF2 missed our pass mark (0.2 eV and 25%, with differences under 50% off and 85% right in sign). Trends between faces are barely tested. No measured case had a halogen, a precursor or a large ligand, or was on Mo or a compound.", "That check is of clean faces. Among spectators only two values were checked, water's binding among O on Ru and CO's barrier to burning among O on Rh (with 0.44 of a layer, against the measured 0.5), and the mean absolute error was 0.18 eV (20% of the mean size) in rev-vdW-DF2, 0.33 (37%) in r²SCAN+rVV10, 0.18 (21%) in optB88-vdW and 0.27 (30%) in RPBE. These are too few for a pass.", "A lower arrangement may exist. A fragment that is no step's reactant has seldom had such a start.", "Of 161 random states and tops on covered faces, a search twice as long from another seed found one lower by over 0.1 eV for 29 (18%), by 1.12 eV at most, and only a higher one for 25. It found one for 1 of the 2 that had none.", "In 14 random cases with no spin in the narrower cells, VASP's r²SCAN+rVV10 gave the saddles' heights over their two ends within 0.008 eV of this program's on average (1.0% of their mean size), and 0.04 eV at worst."], "search": "The learned potential PET-MAD relaxed 112 starts, and then 64 changes to the lowest. The starts brought the free molecule down onto the layer, so a lower form may lie behind a barrier. Another learned potential relaxed the lowest again, with more starts. DFT relaxed 3 of the proposed structures.", "reaction": "SiH3N(CH3)2(g) → SiH3N(CH3)2*", "its_energy_eV": {"covered": {"rev-vdW-DF2": -0.95, "r²SCAN+rVV10": -1.11, "optB88-vdW": -1.03, "RPBE": 0.04, "range": "1.15 eV, 147% of their mean size (0.16 eV without RPBE)", "signs": "differ, but only by RPBE's"}, "clean": {"rev-vdW-DF2": -1.71, "r²SCAN+rVV10": -1.84, "optB88-vdW": -1.52, "RPBE": -0.55}}, "rise_from_the_clean_face_eV": {"rev-vdW-DF2": 0.75, "r²SCAN+rVV10": 0.72, "optB88-vdW": 0.49, "RPBE": 0.59, "range": "0.26 eV, 41% of their mean size (0.26 eV without RPBE)", "signs": "agree"}, "in_rev-vdW-DF2": {"bonded": "N to 1 Si", "bonded_on_the_clean_face": "N to 1 Si; Si to 2 Nb and 1 Si; H to 1 Nb (×2)", "bonds_to_the_slab_Å": {"N5–Si(l)": [2.02]}, "own_bonds_Å": {"C1–N5": 1.5, "N5–C6": 1.5, "N5–Si10": 1.84, "Si10–H11": 1.49, "Si10–H12": 1.48, "Si10–H13": 1.48}, "bader_charge_e": -0.03, "bader_charges_e": {"C1": 0.25, "N5": -1.5, "C6": 0.26, "Si10": 2.7}, "work_function_eV": {"the_layer_alone": 4.68, "with_it": 3.64}, "wavenumbers_cm-1": "53 75 86 134 203 206 227 262 268 294 336 431 597 631 672 855 875 888 915 990 1080 1094 1155 1203 1385 1410 1423 1432 1441 1450 2150 2204 2233 2927 2933 2999 3009 3025 3030", "structure_Å": "C1 0.00 0.00 4.98; H2 -0.01 0.97 4.47; H3 -0.23 0.13 6.05; H4 1.00 -0.45 4.87; N5 -1.02 -0.91 4.35; C6 -0.91 -2.26 4.98; H7 0.06 -2.70 4.72; H8 -1.00 -2.17 6.07; H9 -1.71 -2.91 4.60; Si10 -2.68 -0.18 4.67; H11 -2.92 -0.51 6.11; H12 -2.58 1.28 4.48; H13 -3.65 -0.87 3.79; Si(l) -0.68 -1.01 2.37"}, "notes": ["SiH3N(CH3)2* is bound differently on the clean face (N to 1 Si; Si to 2 Nb and 1 Si; H to 1 Nb (×2)), so the two faces' values are of unlike states."], "doubts": ["Some of these results are doubtful; see the notes after them."], "notes_on_the_results": {"doubts": ["SiH3N(CH3)2* moves distant atoms of the slab or the layer by up to 0.54 Å, so its energy may include a change of the face itself.", "In rev-vdW-DF2 2 of 3 starts of SiH3N(CH3)2* on the clean face didn't stay as they were. The lowest of those became SiH2N(CH3)2* + H*, 0.33 eV below the given state, which may be short-lived.", "On PET-MAD 14 of 112 starts of SiH3N(CH3)2* on the clean face broke up, so it may split as it lands. Its state is only the lowest that stayed whole."]}, "run_times": ["a search for a fragment's layers with the learned potential PET-MAD (120 atoms): 4,608 s on 16 vCPUs (AMD EPYC).", "anneals by molecular dynamics, and relaxations with a learned potential, and not DFT (108 atoms): 109 s on one shared H100.", "relaxations with a learned potential, and not DFT, 2 runs (108 to 121 atoms): 1 to 19 s each on one shared H100.", "rev-vdW-DF2 relaxation of a slab in our DFT code, 8 runs (108 to 121 atoms): 69 to 436 s each on 16 vCPUs (AMD EPYC, Intel Xeon).", "rev-vdW-DF2 single point on a slab in our DFT code, with a search for lower electronic states, 4 runs (108 to 121 atoms): 25 to 671 s each on 16 vCPUs (AMD EPYC, Intel Xeon).", "a search for a fragment's poses with the learned potential PET-MAD (121 atoms): 855 s on 16 vCPUs (AMD EPYC).", "r²SCAN+rVV10 single point on a slab in our DFT code, with a search for lower electronic states, 2 runs (108 to 121 atoms): 493 to 526 s each on 16 vCPUs (Intel Xeon).", "optB88-vdW single point on a slab in our DFT code, with a search for lower electronic states, 2 runs (108 to 121 atoms): 107 to 140 s each on 16 vCPUs (Intel Xeon).", "RPBE single point on a slab in our DFT code, with a search for lower electronic states, 2 runs (108 to 121 atoms): 65 to 109 s each on 16 vCPUs (Intel Xeon).", "rev-vdW-DF2 force constants of an adsorbate by finite differences in our DFT code, 3 runs (121 atoms): 493 to 679 s each on 16 vCPUs (AMD EPYC, Intel Xeon)."]}